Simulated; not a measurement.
{"step": "COOH* → CO2* + H*", "face": "Mo(110)", "about": "Part of a network of reactions for the thermal atomic layer deposition of Mo on itself. The slab was cut from the crystal at rev-vdW-DF2's lattice (a = 3.149 Å), and is 6.7 Å thick, with its lowest 50% of atoms held. In rev-vdW-DF2's tests of this slab with Cl, CO and an adatom, a finer k-mesh than the energies' moved an energy of adsorption by up to 0.03 eV (1.5%), a wider cell (where the site was the same) by 0.02 eV (0.8%), and more held layers by 0.02 eV (0.9%), where the percentages are of those energies' mean size. ", "method": "Plane-wave PAW DFT in our DFT code. rev-vdW-DF2 made the structures and vibrations, from starts that learned potentials proposed, and r²SCAN+rVV10, optB88-vdW and RPBE are single points on those structures. optB88-vdW is close kin to rev-vdW-DF2, so their agreement shows little, and RPBE has no dispersion, so it binds large fragments too weakly. A star marks what is adsorbed. Each fragment is alone in its cell on a clean face, where a film that grows is crowded and rough. Energies are electronic, with no zero-point energy unless they say so. The slab is Mo64, with its lowest 32 atoms held, in a cell of 1.12 nm² by 22.5 Å, with a dipole correction. Its k-mesh is 2×2 shifted for structures and 3×3 for energies, which are extrapolated from a Gaussian smearing of 0.2 eV. Each energy had a search for lower electronic states. rev-vdW-DF2's also tested for a magnet, and the other methods have spin only where it found one. Wavenumbers are with the slab held still, so by the reduced mass the stretch of a bond to one of its atoms is too low, by up to about half where that atom is much the lighter. Reactants and products are each at their lowest found, and apart, from runs that aren't among those timed here. Atoms count as bonded within 1.22 times the sum of their covalent radii plus 0.1 Å, and hollows of different stacking aren't told apart.", "search": "The learned potential PET-MAD began 18 scans and 40 guesses with the bonds half made, and refined the lowest, which it also tried at 24 other places. Another learned potential climbed from 32 copies of the lowest tops. DFT tried 2 of the lowest paths, and a lower one may exist. Moves between sites and conformers are taken to be faster than the step. One calculator jumped between all these structures, which is the likely cause of any warning on its trajectory's energy.", "known_errors": ["Against 15 barriers of small molecules on Ru, Rh, Ir and NiAl, derived from measurements (three are those of functionals that match molecular beams, one of them RPBE), the mean absolute error was 0.41 eV (46% of the mean size) in rev-vdW-DF2, 0.50 (55%) in r²SCAN+rVV10, 0.35 (39%) in optB88-vdW and 0.16 (18%) in RPBE. On average rev-vdW-DF2 put the 7 from the gas 0.56 eV (77%) too low, the 5 splittings on the surface 0.29 eV (31%) too low and the 3 recombinations 0.28 eV (22%) too high. In rev-vdW-DF2, 29 differences between them of over 0.2 eV (0.87 on average) were 58% off, and 86% had the right sign. So rev-vdW-DF2 missed our pass mark (0.2 eV and 25%, with differences under 50% off and 85% right in sign). RPBE met it. Trends between faces are barely tested. No measured case had a halogen, a precursor or a large ligand, or was on Mo or a silicide.", "A random 162 steps were searched again on PET-MAD alone, about three times as hard and from another seed. In rev-vdW-DF2 its top was over 0.1 eV lower (about 14% of a typical barrier) in 24, and that much higher in 11. Only 10 of the lower ones were converged saddles that lead to the products, and those were at most 0.5 eV lower.", "As a test of the program alone, VASP made r²SCAN+rVV10 single points on the same structures for 1099 steps of smaller fragments without spin. Its barriers differed from our DFT code's by a mean 0.004 eV (0.6% of their mean size), and by at most 0.03."], "outcome": "The top is a saddle that was converged on DFT's forces, with a negative curvature along its mode. DFT relaxations from its two sides gave the structures before and after it. Those could stop at 0.05 eV/Å, so either may be a shelf and no true minimum.", "top_above_the_reactants_eV": {"rev-vdW-DF2": 0.7, "r²SCAN+rVV10": 0.79, "optB88-vdW": 0.73, "RPBE": 0.82, "range": "0.12 eV, 16% of their mean size (0.09 eV without RPBE)"}, "reaction_energy_eV": {"rev-vdW-DF2": -0.83, "r²SCAN+rVV10": -0.87, "optB88-vdW": -0.86, "RPBE": -0.68, "range": "0.19 eV, 23% of their mean size (0.04 eV without RPBE)", "signs": "agree"}, "rates": {"about": "By transition-state theory, at kT/h over the highest in free energy of the top and the two sides, with no tunnelling, diffusion or count of equivalent paths. Where two fragments meet, a constant is per site, and is to be multiplied by both coverages. The adsorbate's atoms vibrate harmonically on a rigid slab, with imaginary modes and those under 50 cm⁻¹ raised to that, which understates the entropy of what is loosely bound.", "°C": [200, 300, 400], "forward": {"rev-vdW-DF2_zero_point_change_to_the_top_eV": -0.2, "rev-vdW-DF2_prefactor_over_the_top_at_300_°C_per_s": "3.2e+12", "log10_rate_constant_per_s": {"rev-vdW-DF2": [7.1, 8.1, 8.8], "r²SCAN+rVV10": [6.2, 7.3, 8.1], "optB88-vdW": [6.8, 7.8, 8.6], "RPBE": [5.8, 7.0, 7.9], "range": [1.3, 1.1, 0.9], "range_without_RPBE": [0.9, 0.8, 0.7]}}, "backward": {"rev-vdW-DF2_zero_point_change_to_the_top_eV": -0.07, "rev-vdW-DF2_prefactor_over_the_top_at_300_°C_per_s": "1.6e+13", "log10_rate_constant_per_s": {"rev-vdW-DF2": [-2.5, 0.3, 2.3], "r²SCAN+rVV10": [-3.8, -0.7, 1.4], "optB88-vdW": [-3.0, -0.1, 1.9], "RPBE": [-2.1, 0.6, 2.6], "range": [1.7, 1.3, 1.2], "range_without_RPBE": [1.3, 1.0, 0.9]}}}, "in_rev-vdW-DF2": {"apart": {"COOH*": "O to 3 Mo; C to 3 Mo", "H*": "H to 3 Mo", "CO2*": "O to 2 Mo (×2); C to 2 Mo"}, "along_the_path": {"before": {"eV_against_the_top_on_the_structures_mesh": -0.69, "parting_O3–H4_Å": 0.99, "bonded": "O to 2 Mo; C to 3 Mo"}, "top": {"eV_against_the_top_on_the_structures_mesh": 0.0, "parting_O3–H4_Å": 1.3, "bonded": "O to 2 Mo; C to 3 Mo; O to 1 Mo"}, "after": {"eV_against_the_top_on_the_structures_mesh": -1.52, "parting_O3–H4_Å": 3.47, "bonded": "O to 2 Mo; C to 3 Mo; O to 1 Mo; H to 3 Mo"}}, "at_the_top": {"bonds_to_the_slab_Å": {"O1–Mo(s)": [2.17, 2.22], "C2–Mo(s)": [2.12, 2.45, 2.45], "O3–Mo(s)": [2.25]}, "own_bonds_Å": {"O1–C2": 1.36, "C2–O3": 1.36}, "bader_charge_e": -1.33, "bader_charges_e": {"O1": -1.09, "C2": 0.65, "O3": -1.02, "H4": 0.12}, "work_function_eV": {"clean": 4.84, "with_it": 5.05}, "d_band_centre_of_the_bonded_atoms_when_clean_eV": -0.21, "largest_move_of_a_slab_atom_Å": 0.13, "wavenumbers_cm-1": "1477i 145 220 250 319 346 425 592 709 970 1030 1180", "structure_Å": "O1 0.00 0.00 1.69; C2 1.35 0.02 1.53; O3 2.02 -0.98 2.18; H4 1.50 -2.06 1.66; Mo(s) -0.87 1.29 0.10; Mo(s) 0.03 -1.35 -0.01; Mo(s) 1.98 1.36 0.02; Mo(s) 2.86 -1.29 0.11"}}, "run_times": ["a search for a fragment's poses with the learned potential PET-MAD (68 atoms): 92 s on 16 vCPUs (AMD EPYC).", "a search for a step's saddles with the learned potential PET-MAD (68 atoms): 532 s on 16 vCPUs (AMD EPYC).", "rev-vdW-DF2 search for a saddle and its ends in our DFT code, with the learned potential PET-MAD choosing the steps (68 atoms): 525 s on 16 vCPUs (AMD EPYC).", "rev-vdW-DF2 relaxation of a slab in our DFT code (64 atoms): 29 s on 16 vCPUs (AMD EPYC).", "rev-vdW-DF2 single point on a slab in our DFT code, with a search for lower electronic states, 3 runs (64 to 68 atoms): 19 to 298 s each on 16 vCPUs (AMD EPYC).", "r²SCAN+rVV10 single point on a slab in our DFT code, with a search for lower electronic states, 2 runs (64 to 68 atoms): 118 to 123 s each on 16 vCPUs (AMD EPYC).", "optB88-vdW single point on a slab in our DFT code, with a search for lower electronic states, 2 runs (64 to 68 atoms): 37 s each on 16 vCPUs (AMD EPYC).", "RPBE single point on a slab in our DFT code, with a search for lower electronic states, 2 runs (64 to 68 atoms): 32 to 33 s each on 16 vCPUs (AMD EPYC).", "searches for saddles and their ends with a learned potential, and not DFT (68 atoms): 16 s on one shared H100.", "rev-vdW-DF2 force constants of an adsorbate by finite differences in our DFT code (68 atoms): 377 s on 16 vCPUs (AMD EPYC)."]}